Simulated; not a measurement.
{"formula": "Y6In2C", "space_group": "Fm-3m", "property": "orbital make-up of the electronic states", "method": {"name": "r²SCAN, with Löwdin's projections of the states", "program": "our DFT code", "known_error": "In our tests on 61 crystals, our DFT code and VASP agreed within 0.05 eV on a centre and 1 point on a share nine times in ten, but another choice of orbitals often changes a share by 10 to 60% of itself, and typically moves a centre by 0.1 eV, or by 0.3 for an early metal's d and 0.7 for a metal's p."}, "notes": ["Our DFT code projects the states on free atoms' orbitals, made orthogonal by Löwdin's method, and our own script averages over energy, so counts and shares are approximate.", "A shell's centre is the mean energy of the middle 80% of its filled states, over all its element's atoms, and its marks are the means around their 10% and 90% points. Its count includes its share of the bonds, so a formally empty shell has one too.", "Energies are from the Fermi level, and states are counted down to −17 eV. A shell may have gaps between its marks, so its centre is a mean and needn't be a level. Weight in a distant band can pull a mark far out, and the centre too.", "Densities of states are of both spins, and are converged to about 5%, except beside narrow peaks and in dips. Those at the Fermi level are averaged over about 0.1 eV, so beside a steep edge they take in its tail.", "The rest of the states lies in shells that aren't named, such as most elements' outer s, or in no orbital, as between the atoms. Most metals' empty p shells aren't projected on, so their neighbours' counts and shares take in part of that weight.", "The d shell of Y is wide enough to take in part of the neighbours' states, so its weight in the filled states and at the Fermi level can be too high.", "These states are calculated without spin–orbit coupling, which would split In 5p."], "caution": "The crystal's structure or ground state is in some doubt; see the notes after the results.", "values": {"filled_shells": {"Y 4d": {"electrons_per_atom": 2.0, "centre_eV": -1.78, "lower_mark_eV": null, "upper_mark_eV": -0.3}, "In 5s": {"electrons_per_atom": 1.2, "centre_eV": -5.77, "lower_mark_eV": -6.3, "upper_mark_eV": -4.4}, "In 5p": {"electrons_per_atom": 2.6, "centre_eV": -1.72, "lower_mark_eV": -3.3, "upper_mark_eV": -1.0}, "C 2p": {"electrons_per_atom": 3.3, "centre_eV": -2.89, "lower_mark_eV": -3.6, "upper_mark_eV": -1.6}}, "states_at_the_fermi_level_per_eV_per_atom": 0.55, "mean_states_per_eV_per_atom_in_ranges_from_the_fermi_level": {"−1.5 to 0 eV": 0.7, "−0.3 to 0 eV": 0.55, "0 to 0.3 eV": 0.74, "0 to 1.5 eV": 0.9}, "shares_at_the_fermi_level_percent": {"Y 4d": 92, "In 5p": 3, "the rest": 5}, "states_at_the_fermi_level_per_eV_per_atom_of_its_element": {"Y 4d": 0.75, "In 5s": 0.002, "In 5p": 0.064, "C 2p": 0.016}}, "structure": {"cell": {"a": 9.813}, "sites": [["Y", "24e", 0.2448, 0, 0], ["In", "8c", 0.25, 0.25, 0.25], ["C", "4a", 0, 0, 0]], "relaxed_in": "r²SCAN", "starting_structure": "a calculated one from the Alexandria database"}, "ground_state": {"method": "r²SCAN", "program": "our DFT code", "energy_above_hull_meV_per_atom": 16, "magnetic_order": "ferromagnetic", "kind_of_order_is_decided_in_this_method": false}, "notes_on_the_results": {"notes": ["Part of Y 4d lies far down, among the s bands, which pull its lower mark down to −5.2 eV, so that isn't given as a value.", "Within 1.5 eV of the Fermi level the density of states, per eV and atom and averaged over about 0.1 eV, is highest (1.78) at −1.15 eV. It stays above half of that from −1.33 to −0.93 eV. Within 1.5 eV of the Fermi level it is lowest (0.18) at −0.50 eV.", "The remaining notes are on the crystal's structure and ground state.", "DFT often gives a metal weak moments that the real one lacks, so this one's may not be real."]}, "run_times": {"this_property": ["Our DFT code, r²SCAN single point with density of states (9 atoms, 7×7×7 k-mesh, 12×12×12 k-mesh for the density of states, spin-polarised): 25 s on 16 vCPUs (AMD EPYC)."]}}